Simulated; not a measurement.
{"formula": "In3GaO6", "space_group": "Cmc2_1", "property": "Bader charges", "method": {"name": "r²SCAN, with Bader's analysis of the density", "program": "our DFT code", "known_error": "In our tests on over 100 crystals, our DFT code's and VASP's mean charges of an element differed by 0.01 e in the median, and by about 0.3 e at most, in perchlorates, where our DFT code's match a calculation with all the electrons."}, "notes": ["A Bader charge is not an oxidation state: in a salt it's usually smaller, and in an alloy it also counts how the atoms share the space.", "Our own script averages the atoms' charges, and gives any maximum of the density on a bond between two like atoms of a non-metal or metalloid to those atoms.", "The remaining notes are on the crystal's structure and ground state.", "The gap of an oxide of Zn, Cd, In or tetravalent Sn in r²SCAN is often half the real one."], "caution": "The crystal's structure or ground state is in some doubt; see the notes after the results.", "values": {"mean_charges_e": {"In": 1.98, "Ga": 1.87, "O": -1.3}, "mean_basin_volumes_Å3": {"In": 11.8, "Ga": 9.1, "O": 12.8}}, "structure": {"cell": {"a": 8.538, "b": 10.866, "c": 5.226}, "sites": [["In", "4a", 0, 0.1008, 0], ["In", "8b", 0.1937, 0.3929, 0.0565], ["Ga", "4a", 0, 0.3061, 0.5945], ["O", "4a", 0, 0.2938, 0.2469], ["O", "4a", 0, 0.4512, 0.7831], ["O", "8b", 0.1588, 0.2278, 0.7785], ["O", "8b", 0.1634, 0.0256, 0.2713]], "relaxed_in": "r²SCAN", "starting_structure": "a calculated one from the Alexandria database"}, "ground_state": {"method": "r²SCAN", "program": "our DFT code", "energy_above_hull_meV_per_atom": 83, "magnetic_order": "none"}, "notes_on_the_results": {"notes": ["The remaining notes are on the crystal's structure and ground state.", "Another structure of this formula, one from Alexandria in space group R-3, lies 64 meV per atom below the crystal."]}, "run_times": {"this_property": ["Our DFT code, r²SCAN single point with Bader charges (20 atoms, 180 k-points): 67 s on 4 vCPUs (Intel Xeon)."]}}